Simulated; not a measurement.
{"what": "the N 1s and Si 2p XPS lines at a defect", "defect": "one of the stack's own Si–Si bonds", "passivant": "NH", "place": "1.2 Å into the Si from interface 1, Si(001) under nitrided SiO₂", "stack": "nitrided SiO₂ on Si(001)", "series": ["XPS lines: the passivants of one bond (at Si128–Si129, one of the stack's own Si–Si bonds) in a stack of nitrided SiO₂ on Si(001), by the passivant"], "model": "The clean cell has 262 atoms and is 12.2 × 12.2 Å in the plane. It repeats 18 Å of Si and 12 Å of amorphous SiO₂, with no vacuum. In the plane the Si has r²SCAN's lattice constant (a = 5.444 Å). The film is one small, fully bonded network of about 2.3 g/cm³, which stands in for the glass. It has six N atoms near interface 1 and three near interface 2, but its band edges and permittivity are taken as the pure oxide's. The channel's atoms with one, two and three bonds to O or N number 4, 4 and 2 at interface 1, and 4, 6 and 1 at interface 2. The cell is one of 48 networks that were annealed by switching bonds under a model of springs, with five H atoms on chosen sorts of site. The learned potential PET-MAD relaxed the lowest, and r²SCAN chose among eight for a low energy, a clean gap, a small field in the channel and a usual density. The cell was aged until 47 anneals and pushes with PET-MAD proposed nothing that r²SCAN put 0.01 eV lower. r²SCAN then relaxed its atoms and its period. A real interface has many local structures, and this is only one.", "method": "XPS binding energies by ΔSCF in VASP 6.6.1, with plane waves to 420 eV and PAW potentials, in the screened hybrid HSE06, the meta-GGA r²SCAN and the GGA PBEsol, each self-consistent. A binding energy is the total energy with one core electron taken from one atom, less the ground state's, with the atoms held. The valence electrons relax about the hole. The hole is spherical and has no spin, and the other core electrons are frozen, so there are no multiplets, spin–orbit splittings, satellites or widths. The structures were relaxed beforehand in our DFT code's HSE06. The runs have the one k-point (¼, ¼, ¼). The electron leaves the cell, and the hole's periodic images are removed by this study's own solution of Komsa and Pasquarello's model, with the layers' calculated optical permittivities. That leaves a lone hole at its nearest interface, with the thick layer on each side going on for ever, and with any layer of under 8.5 Å between them as it is. No layer has free carriers. The defect has the lowest form that a search found near its site, from starts that were built by rule or proposed by learned potentials. It's named as it was built, and its bonds show what it became. Only a few of the added and near atoms have a hole. Most near ones were picked for a bond to an added atom or for the largest change of their potential in our DFT code, so they aren't typical. Each charge has the spin that a search for lower electronic states found in our DFT code, and keeps it with the hole. Of the charges that stayed at the defect, those given are up to three that HSE06 has lowest as the Fermi level crosses the gap of Si, with the one at its top, and the neutral one of a bare O vacancy. None under −4 was tried, and those over +4 only for some impurities and added protons. The defect's own images are removed by that model too, with static permittivities, and its cell is lined up with the clean stack at the far atoms. The PAW files are H, N, O and Si_GW. VASP's warning from BRMIX comes once, as a charged cell's run starts from neutral atoms' densities, and is harmless there. Where mixing didn't settle, a run went on by direct minimisation, and any error from FEXCP is that first try's.", "known_errors": "Against measurements, this study's HSE06 values (r²SCAN's at metals) were off on average by 0.32 eV (28.4%) in 55 shifts of atoms at interfaces or defects (with the right sign in 50 of the 51 of 0.3 eV or more), 0.33 eV (12.1%) in 16 shifts between layers (with the right sign in 16 of the 16 of 0.3 eV or more) and 0.42 eV (42% of a typical shift of 1 eV) in 38 lines counted from another element's or from a metal's Fermi level. Our marks are 25% with nine right signs in ten for each of the first two groups, and 0.5 eV for the third. By those, the first misses. Without GeO₂'s values, whose miss led us to change Ge's PAW file, the first group was 0.29 eV (26.6%) off, and the first misses. 49 more measured values have no calculated one. A measured peak's assignment to a bonding is itself often inferred, and some were measured on another shell, as Ga's and Ge's 3d. Of the shifts in the first two groups, Si's 36 were 0.20 eV (10.8%) off. As a test of the frozen core, HSE06's shifts between gas molecules were set against all-electron ΔSCF in PySCF: N 1s was, on average over 5 shifts, 0.07 eV (2%) off; Si 2p was, on average over 5 shifts, 0.26 eV (12%) too large. In r²SCAN, a cell of twice the area moved six shifts in three clean stacks by up to 0.04 eV (4% of a shift of 1 eV), and a 4 × 4 mesh of k-points by up to 0.01. A shift between two layers includes this model's interface dipole. Its error can only be judged from the band offsets, which have the functional's own error too. Over this study's defects the size checks average 0.02, 0.03 and 0.07 eV at charges 0, ±1 and ±2 (about 9, 3 and 6% of the initial-state changes), though far-reaching forms have none. At ±3 and ±4, where few have one, the correction for the defect's images averages 0.4 eV (25%). No higher charge has one, so those are the least sure. ", "conventions": "A shift is positive where the binding energy is higher, and counts from a layer's mean line in the clean stack: Si 2p from that of the Si. A mean line is that of the layer's regular inner atoms, with their mean initial state and the mean screening of up to three of them. A shift's initial-state part is that of the core's Kohn–Sham level in the ground state, and its final-state part is the rest, which comes from how the hole is screened. Each binding energy is calculated as a difference from the same line in a gas, and put on an absolute scale by the measured N 1s at 405.56 eV in NH₃ (as given in Huang, J. Chem. Theory Comput., 20, 7990, 2024) and Si 2p at 107.3 eV in SiH₄ (as given in Ozaki, arXiv:1607.05544, 2016). A shift uses no measured value. The valence edge of Si is its bulk's, at the layer's middle in the clean stack, in each functional's own bands, and a crystal's includes spin–orbit coupling. Its distance from this cell's last filled level is our DFT code's, with r²SCAN's for PBEsol. A measurement from the Fermi level is higher by that level's height over the edge. An IAO charge is an atom's charge in our DFT code's intrinsic atomic orbitals, in HSE06, without the hole. Atoms keep their numbers in the clean stack. A depth counts from the plane that divides two layers, which an interface's own atoms can lie on either side of. Both interfaces are Si(001) under nitrided SiO₂. Added atoms follow the last. A change is an atom's binding energy with the defect, less its own in the clean stack. Places in Å count from the defect's centre, with z across the layers.", "mean_lines_of_the_clean_stack": [{"line": "Si 2p", "layer": "Si", "inner_atoms": 90, "of_which_a_hole_counts_in_the_mean": 1, "shift_eV": "the zero", "Si 2p binding energy from the valence edge of Si, eV": {"HSE06": 99.14, "r²SCAN": 99.28, "PBEsol": 99.6}, "standard_deviation_of_their_initial_state_shifts_in_PBEsol_eV": 0.07, "slope_of_the_layer's_initial_state_shifts_along_z_in_PBEsol_eV_per_nm": 0.01, "part of the line that is screening by the other layers, in the continuum model, eV": 0.02}, {"line": "Si 2p", "layer": "amorphous SiO₂", "inner_atoms": 15, "of_which_a_hole_counts_in_the_mean": 3, "shift_eV": {"HSE06": 4.03, "r²SCAN": 4.15, "PBEsol": 3.76}, "Si 2p binding energy from the valence edge of Si, eV": {"HSE06": 103.17, "r²SCAN": 103.43, "PBEsol": 103.36}, "standard_deviation_of_their_initial_state_shifts_in_PBEsol_eV": 0.15, "slope_of_the_layer's_initial_state_shifts_along_z_in_PBEsol_eV_per_nm": -0.05, "part of the line that is screening by the other layers, in the continuum model, eV": -0.24}], "the_same_atoms_in_the_clean_stack": [{"atom": "Si128", "place": "1.2 Å into the Si from interface 1", "bonds_angstrom": {"N142": 1.764, "Si117": 2.351, "Si112": 2.376, "Si129": 2.515}, "iao_charge": 0.41, "Si 2p shift, eV": {"HSE06": 0.82, "r²SCAN": 0.82, "PBEsol": 0.72}, "parts_of_PBEsol's_shift_eV": {"initial_state": 0.52, "final_state": 0.2}}, {"atom": "Si129", "place": "1.3 Å into the Si from interface 1", "bonds_angstrom": {"O240": 1.677, "Si118": 2.355, "Si119": 2.355, "Si128": 2.515}, "iao_charge": 0.53, "Si 2p shift, eV": {"HSE06": 1.1, "r²SCAN": 1.1, "PBEsol": 0.98}, "parts_of_PBEsol's_shift_eV": {"initial_state": 0.73, "final_state": 0.25}}, {"atom": "N142", "place": "0.3 Å into the amorphous SiO₂ from interface 1", "bonds_angstrom": {"Si157": 1.744, "Si160": 1.745, "Si128": 1.764}, "bond_angles_degrees": [114, 114, 130], "iao_charge": -1.1, "N 1s binding energy from the valence edge of Si, eV": {"HSE06": 397.14, "r²SCAN": 397.36, "PBEsol": 397.64}}], "with_the_defect": [{"charge": "0", "net_spin_moment_mu_B": 0, "Fermi levels at which our DFT code's HSE06 has it lowest of the charges that stayed at the defect, in eV over the valence edge of Si where that layer comes nearest, in a gap of 1.13 eV": [0.0, 1.13], "place": "0.8 Å into the Si from interface 1", "new_bonds_angstrom": {"Si128–N263": 1.73, "Si129–N263": 1.71, "N263–H264": 1.02}, "broken_bonds_angstrom": {"Si128–Si129": 3.24}, "atoms_with_a_hole": [{"atom": "N263", "which": "added", "place": "0.8 Å into the Si from interface 1", "bonds_angstrom": {"H264": 1.017, "Si129": 1.708, "Si128": 1.726}, "bond_angles_degrees": [108, 110, 141], "iao_charge": -1.03, "N 1s binding energy from the valence edge of Si, eV": {"HSE06": 397.01, "r²SCAN": 397.27, "PBEsol": 397.52}}, {"atom": "Si128", "which": "bonded to the added N", "place": "1.2 Å into the Si from interface 1", "bonds_angstrom": {"N263": 1.726, "N142": 1.754, "Si117": 2.336, "Si112": 2.36}, "iao_charge": 0.83, "Si 2p shift, eV": {"HSE06": 1.09, "r²SCAN": 1.13, "PBEsol": 0.97}, "parts_of_PBEsol's_shift_eV": {"initial_state": 0.47, "final_state": 0.5}, "change_eV": {"HSE06": 0.27, "r²SCAN": 0.31, "PBEsol": 0.25}, "parts_of_PBEsol's_change_eV": {"initial_state": -0.04, "final_state": 0.29}}, {"atom": "Si129", "which": "bonded to the added N", "place": "1.2 Å into the Si from interface 1", "bonds_angstrom": {"O240": 1.667, "N263": 1.708, "Si119": 2.341, "Si118": 2.343}, "iao_charge": 0.95, "Si 2p shift, eV": {"HSE06": 1.41, "r²SCAN": 1.45, "PBEsol": 1.25}, "parts_of_PBEsol's_shift_eV": {"initial_state": 0.68, "final_state": 0.57}, "change_eV": {"HSE06": 0.31, "r²SCAN": 0.35, "PBEsol": 0.28}, "parts_of_PBEsol's_change_eV": {"initial_state": -0.05, "final_state": 0.33}}, {"atom": "N142", "which": "2.7 Å from the defect's centre", "place": "0.3 Å into the amorphous SiO₂ from interface 1", "bonds_angstrom": {"Si160": 1.723, "Si128": 1.754, "Si157": 1.759}, "bond_angles_degrees": [114, 116, 125], "iao_charge": -1.12, "N 1s binding energy from the valence edge of Si, eV": {"HSE06": 397.03, "r²SCAN": 397.25, "PBEsol": 397.54}, "change_eV": {"HSE06": -0.11, "r²SCAN": -0.11, "PBEsol": -0.09}, "parts_of_PBEsol's_change_eV": {"initial_state": -0.19, "final_state": 0.1}}], "near_atoms_angstrom": {"N263": [0.0, 0.01, 0.04], "H264": [0.69, 0.21, 0.76], "Si129": [-0.82, 1.44, -0.41], "Si128": [0.14, -1.66, -0.39], "N142": [-0.12, -2.41, 1.17], "O240": [-1.29, 2.11, 1.05], "O228": [-1.84, -0.25, 2.16], "Si119": [0.95, 2.35, -1.64], "Si112": [2.15, -1.41, -1.61], "Si157": [-1.58, -1.88, 1.99], "Si174": [-1.76, 1.36, 2.42], "Si118": [-2.7, 1.02, -1.74], "Si110": [1.53, 0.46, -2.98], "Si117": [-1.57, -2.42, -1.79], "O252": [3.41, 1.01, 0.12], "Si160": [1.13, -3.05, 2.17], "Si121": [2.97, 2.51, -0.41], "Si123": [3.94, -0.47, -0.38], "O210": [1.25, -1.88, 3.3], "N138": [-2.9, -2.73, 1.27], "H132": [0.77, -4.11, -0.19], "Si127": [-3.47, -2.32, -0.39], "O195": [2.52, -3.14, 1.34]}, "PBEsol's initial-state changes of the near atoms' lines, with no hole, eV": {"Si129 2p": -0.05, "Si128 2p": -0.04, "N142 1s": -0.19, "O240 1s": -0.01, "O228 1s": 0.0, "Si119 2p": -0.08, "Si112 2p": -0.13, "Si157 2p": 0.13, "Si174 2p": 0.04, "Si118 2p": 0.0, "Si110 2p": 0.1, "Si117 2p": -0.02, "O252 1s": 0.05, "Si160 2p": -0.16, "Si121 2p": 0.02, "Si123 2p": 0.03, "O210 1s": 0.05, "N138 1s": 0.01, "Si127 2p": 0.01, "O195 1s": -0.02}}], "agreement_of_the_functionals_on_the_changes": {"margin": 0.1, "all methods": {"on_each_atom's_sign": {"agree": 2, "disagree": 0, "too_close_to_tell": 1}, "on_each_pair's_order": {"agree": 2, "disagree": 0, "too_close_to_tell": 1}}, "r²SCAN against HSE06": {"on_each_atom's_sign": {"agree": 3, "disagree": 0}, "on_each_pair's_order": {"agree": 2, "disagree": 0, "too_close_to_tell": 1}, "mean_difference": 0.0267, "mean_absolute_difference_as_percent_of_the_mean_size": 11.6, "mean_absolute_difference_in_changes_between_atoms_as_percent_of_their_mean_size": 9.5}, "PBEsol against HSE06": {"on_each_atom's_sign": {"agree": 2, "disagree": 0, "too_close_to_tell": 1}, "on_each_pair's_order": {"agree": 2, "disagree": 0, "too_close_to_tell": 1}, "mean_difference": -0.01, "mean_absolute_difference_as_percent_of_the_mean_size": 10.1, "mean_absolute_difference_in_changes_between_atoms_as_percent_of_their_mean_size": 11.9}}, "median minutes for one hole on 32 CPUs, with each functional starting from the last one's orbitals": {"PBEsol": 4.2, "r²SCAN": 5.6, "HSE06": 22.8}, "run_times": ["single points of the ground state in VASP, in PBEsol, then r²SCAN, then HSE06, 2 runs (262 to 264 atoms): 2,051 to 2,719 s each on 32 vCPUs (AMD EPYC).", "single points with a core hole in VASP, in PBEsol, then r²SCAN, then HSE06, 11 runs (262 to 264 atoms): 1,238 to 2,740 s each on 32 vCPUs (AMD EPYC, Intel Xeon)."]}